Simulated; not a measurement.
{"formula": "Zn2SnS4", "space_group": "I-42m", "property": "Mössbauer parameters", "of": {"nucleus": "119Sn"}, "method": {"name": "r²SCAN", "program": "dft", "known_error": "In our tests its isomer shifts missed 27 measured ones by 0.12 mm/s on average, and its splittings were typically a quarter off, and too large for tin(II)."}, "notes": ["The parameters are for atoms at rest. Velocities are for the γ ray of 23.87 keV. The splitting has the sign of eQVzz, for the excited level's tabulated quadrupole moment Q of −132 mb (Stone, IAEA, INDC(NDS)-0833, 2021).", "The isomer shift is against CaSnO₃ or SnO₂, from the density at the nucleus by a straight line that is fitted to the measured shifts of 27 sites. How well it ranks similar crystals hasn't been tested.", "Spin–orbit coupling is left out, which can move the gradients at and beside Sn. In our tests it moved some heavy elements' by next to nothing, and Bi's in Bi₂Se₃ by over half.", "The remaining notes are on the crystal's structure and ground state.", "The gap in r²SCAN is typically 20 to 30% too narrow, by our tests."], "structure": {"cell": {"a": 5.428, "c": 10.711}, "sites": [["Zn", "4d", 0, 0.5, 0.25], ["Sn", "2a", 0, 0, 0], ["S", "8i", 0.2385, 0.2385, 0.3752]], "relaxed_in": "r²SCAN", "starting_structure": "a calculated one, made by putting other elements into a structure from the Materials Project or the Crystallography Open Database and relaxing it with the learned potential PET-OMat"}, "values": {"sites": {"Sn": {"isomer_shift_mm_per_s": 1.36, "quadrupole_splitting_mm_per_s": 0.13, "Vzz_1e21_V_per_m2": -1.53, "asymmetry": 0, "Vzz_axis": "along c"}}}, "ground_state": {"method": "r²SCAN", "program": "dft", "energy_above_hull_meV_per_atom": 42, "magnetic_order": "none"}, "notes_on_the_results": {"notes": ["By Löwdin's projections, Sn's valence shell holds 1.18 s and 1.97 p electrons, of which the p orbital along the axis of Vzz holds 0.69 electrons, and the two across it 0.64 each on average. These counts move charge from anions to cations, so they compare only between sites with like neighbours, and to about 0.03 electron. In our tests an imbalance of under 0.2 electron followed the gradient poorly. In a few test crystals an s electron was worth about +3.6 mm/s of shift, and a p electron −0.4."]}, "run_times": {"this_property": ["r²SCAN single point with electric field gradients (7 atoms, 245 k-points): 8 s on 4 vCPUs (AMD EPYC).", "r²SCAN single point (7 atoms, 245 k-points): 11 s on 4 vCPUs (AMD EPYC).", "Together these used 76 vCPU-seconds."]}}